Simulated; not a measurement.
{"formula": "CeMoO4Cl", "space_group": "Pc", "property": "a lanthanide's 4f levels, the gap with them, and whether a valence holds", "method": {"name": "r²SCAN+U on the 4f shell, starting from the crystal as relaxed in r²SCAN+U (U = 1 eV on Ce and 2.7 eV on Mo)", "program": "our DFT code", "settings": {"U": 5, "valence": 3}, "run_in": "r²SCAN+U, with Ce³⁺ and U = 5 eV", "in_general": "The crystal is recalculated, unmoved, with U on the 4f electrons, their spins usually parallel, without spin–orbit coupling or multiplets. Gaps are mostly too narrow: at U = 5 eV, EuO gets 0.3 eV in its measured cell, against 0.9 measured (Steeneken, arXiv:1203.6771), and less if relaxed without U. Trivalent ions' 4f levels lie too low against anions' states (empty ones by 1.5–2.5 eV in four oxides), widening Ce³⁺'s gaps. Our DFT code or VASP gives the states and their weights on the 4f shell, and our own scripts steer the shell to its valence and read the levels from those weights.", "caveats": ["This method tends to put a trivalent ion's 4f levels too low against an anion's states. At U = 5 eV, measured gaps put that error at 1.5 to 2.5 eV for the empty levels of four oxides. Filled levels seem at least as far off, and the error may be different beside other anions. The filled level here may really lie above the anion's states.", "The U of 5 eV was chosen here among published values, partly by the measured gaps of the lanthanides' sesquioxides, which may have included this crystal."]}, "notes": ["Which orbitals are filled was chosen by a search in PBEsol+U, which doesn't prove that no filling is lower."], "structure": {"cell": {"a": 9.585, "b": 5.846, "c": 7.906, "beta": 90.02}, "sites": [["Ce", "2a", 0, 0.053, 0], ["Ce", "2a", 0.419, 0.4463, 0.2489], ["Mo", "2a", 0.5666, 0.0019, 0.0325], ["Mo", "2a", 0.8526, 0.494, 0.7816], ["O", "2a", 0.4745, 0.2686, 0.5256], ["O", "2a", 0.4811, 0.2619, 0.9672], ["O", "2a", 0.5534, 0.0662, 0.2518], ["O", "2a", 0.6733, 0.5079, 0.2438], ["O", "2a", 0.7459, 0.016, 0.4973], ["O", "2a", 0.8649, 0.4318, 0.0013], ["O", "2a", 0.9391, 0.2311, 0.2757], ["O", "2a", 0.9441, 0.2388, 0.7177], ["Cl", "2a", 0.1876, 0.4852, 0.9961], ["Cl", "2a", 0.2316, 0.0113, 0.2487]], "relaxed_in": "r²SCAN+U (U = 1 eV on Ce and 2.7 eV on Mo)", "starting_structure": "a measured one from the Crystallography Open Database"}, "values": {"band_gap_with_the_4f_electrons_by_r²SCAN+U_in_eV": 3.06, "position_of_the_highest_filled_4f_level_by_r²SCAN+U_in_eV": -0.5, "position_of_the_lowest_empty_4f_level_by_r²SCAN+U_in_eV": 5.3, "whether_the_4f_shell_keeps_its_valence_in_r²SCAN+U": true}, "notes_on_the_results": {"notes": ["4f levels: our DFT code calculated the crystal again in r²SCAN+U, with U − J = 5 eV on Ce's 4f electrons, which are in the valence, without spin–orbit coupling and without moving an atom. It started Ce as Ce³⁺, 4f¹, with all 4f spins parallel.", "The ground state's U of 2.7 eV on Mo is kept, and those electrons began in the ground state's orbitals, with no new search of their states.", "The shell keeps that count. Its empty orbitals take 0.12 electrons more, by mixing with the neighbours' states.", "The highest filled 4f level is centred 0.5 eV below the top of the filled states that are less than half 4f, and the lowest empty one 5.3 eV above that top. This method tends to put a trivalent ion's 4f levels too low against an anion's states. At U = 5 eV, measured gaps put that error at 1.5 to 2.5 eV for the empty levels of four oxides. Filled levels seem at least as far off, and the error may be different beside other anions. The filled level here may really lie above the anion's states.", "Band gap with the 4f electrons: 3.06 eV, from states that are 8% 4f to states that are 1% 4f.", "The spin moment on Ce is 0.96 μB, and the net spin moment 1.00 μB per formula unit. By Hund's rules the free ion has an orbital moment too, which is left out here, and which opposes the spin, for J = 5/2 and gJ = 2.14 μB."]}, "run_times": {"this_calculation": ["Our DFT code, r²SCAN+U ground state and band edges, after a search of 4f occupations in PBEsol+U (28 atoms, 18 k-points, spin-polarised): 24 min on 32 vCPUs (Intel Xeon)."]}}